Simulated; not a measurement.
{"property": "hyperfine couplings of a paramagnetic defect, as ESR and ENDOR would see them", "host": "4H-SiC", "formula": "SiC", "defect": "S on a site of C", "symbol": "S_C", "charge": 1, "spin_S": "1/2", "lies_on": "the hexagonal site of C", "method": "Every coupling is calculated by DFT, and not measured, in the plane-wave PAW program VASP 6.6.1 (a patched build), with the tensors as in Szász, Hornos, Marsman and Gali (Phys. Rev. B 88, 075202). Each is under its method's name: the screened hybrid HSE06; DD-PBE0, an unscreened hybrid with a share of 1/ε∞ = 0.151 of exact exchange (with ε∞ from r²SCAN in our DFT code); the meta-GGA r²SCAN; or the GGA PBEsol. With less exact exchange a trapped carrier tends to spread further. The cell has 160 sites, on r²SCAN's lattice from our DFT code, with the Γ point alone, a cutoff of 400 eV and the PAW files C, S_GW and Si_GW. The starting structure and the spin came from an earlier search over sites, shapes and spins, in r²SCAN and HSE06 in our DFT code. HSE06 relaxed it at that spin, aiming at forces under 0.05 eV/Å. Each method was then made self-consistent at that one structure and spin, from HSE06's orbitals. To show the one k-point's error, which is probably smaller in the hybrids, PBEsol was also run on a 2×2×2 Monkhorst–Pack mesh. The contact term includes VASP's perturbative term for the core's polarisation at C, which VASP finds with a GGA's potential in every method. It leaves out the frozen core's polarisation at S and Si. The calculation is scalar-relativistic, with no spin–orbit coupling, and so has no g shift and no orbital term. It has no vibrations either. Nuclear spins, moments and abundances are from EasySpin's table, after Stone (IAEA INDC(NDS)-0658 and 0650).", "lab_check": "For nuclei other than transition-metal guests' own, the method passed its check against 73 measured couplings of 45 centres: HSE06's median error in a coupling's size was 7%, with 65 within 30%. DD-PBE0's was 7%, r²SCAN's 10% and PBEsol's 19%. HSE06's median error in 16 measured quadrupole couplings' sizes was 8%, and 58 of 71 centres had the point group of their source's model. Signs weren't checked, and many of the measured values were read from abstracts or from others' tables. Another 8 measured centres have no finished calculation.", "known_error": "In tests in HSE06 on a few centres, the largest coupling of the atom with the most spin changed by up to 7% in a cell twice as large (5 centres, in SiC, AlN, Si₃N₄ and HfO₂), by up to 3% with a higher cutoff and finer grids (9 centres), and by under 1% when relaxed further (10). In the first two of those tests, weaker couplings changed by up to 11% and 6%. All of those were at the Γ point. For five more centres in smaller cells of InGaZnO₄, In₂O₃ and ZnO, three of them at a mean-value point, the higher cutoff and finer grids changed none by over 4%. In narrower gaps the spin reaches further, and the errors are larger: for Se⁺ in Si, in PBEsol, 512 sites on a mesh changed the nearest Si's coupling by about 20%, and a weaker one by over a factor of two. Each PAW file was tested on a few small radicals or free ions, against all-electron X2C in PySCF in the same functional, with the coupling's operator by our own code. Each isotope below has VASP's error in a for the worst test with s-like spin, and for the worst with pure p or d spin, whose a comes from polarisation alone, where there was such a test. Those errors are percentages of the all-electron HSE06 value, and a positive one lies on the side away from zero. With p or d spin, much of r²SCAN's and PBEsol's difference from HSE06 in a is this error in the core's treatment, so b and the atoms' spins compare the functionals more fairly. The field gradients weren't tested in that way. Quadrupole couplings of B, Zn, Ga, Ge and In may be somewhat off. Searching 61 defects again, with three times the random moves, found a lower state at 7 of their 183 stable charges (4%).", "definitions": "Couplings are for H = S·A·I, with the state's whole spin S, and include the sign of the isotope's magnetic moment. The isotropic part a is the contact term. The axial part b is half of the dipolar principal value of largest size, so an axial tensor has a + 2b along its axis and a − b across it. At g = 2, 28.0 MHz splits a line by 1 mT. Vzz is the electric field gradient's principal value of largest size, and η is |Vxx − Vyy|/|Vzz|. In the methods other than HSE06, b and Vzz are from the principal values whose axes lie nearest to HSE06's. An atom's spin is the net spin, in electrons, of all the space that is nearer to it than to any other atom, so a vacancy's is shared among its neighbours. The parts by angular momentum are those within its PAW sphere, which misses much of a diffuse orbital and can take in some of a neighbour's. Places are in Å from the defect's middle. They and the axes are in the Cartesian frame of the primitive cell below. A small v is a vacancy.", "structure_in_HSE06": {"in_words": "One S lies on a 4-fold site of C, with 4 Si at 2.18 to 2.31 Å.", "atoms_as_element_x_y_z_spin": ["S 0.00 0.00 0.00 0.02", "Si 1.76 -1.07 0.70 0.02", "Si -1.77 -1.07 0.69 0.02", "Si -0.01 -0.05 -2.19 0.00", "Si -0.01 2.18 0.77 0.24"]}, "spin_on_all_atoms_by_element": {"HSE06": {"C": 0.27, "S": 0.03, "Si": 0.71}, "DD-PBE0": {"C": 0.27, "S": 0.02, "Si": 0.71}, "r²SCAN": {"C": 0.27, "S": 0.02, "Si": 0.71}, "PBEsol": {"C": 0.29, "S": 0.02, "Si": 0.69}, "PBEsol on the mesh": {"C": 0.31, "S": 0.02, "Si": 0.67}}, "isotopes": {"³³S": {"I": "3/2", "γ/2π_MHz/T": 3.272, "Q_barn": -0.0678, "natural_abundance_percent": 0.76, "tests_on_radicals": {"with s-like spin": {"all_electron_a_in_HSE06_MHz": 230, "VASP's_error_percent": {"HSE06": 1, "r²SCAN": -3, "PBEsol": 3}}, "with pure p spin": {"all_electron_a_in_HSE06_MHz": 34.3, "VASP's_error_percent": {"HSE06": -1, "r²SCAN": -18, "PBEsol": 18}}, "VASP's_error_in_b_in_HSE06_percent": 0}}, "²⁹Si": {"I": "1/2", "γ/2π_MHz/T": -8.465, "natural_abundance_percent": 4.6832, "tests_on_radicals": {"with s-like spin": {"all_electron_a_in_HSE06_MHz": -416, "VASP's_error_percent": {"HSE06": 1, "r²SCAN": -5, "PBEsol": 2}}, "with pure p spin": {"all_electron_a_in_HSE06_MHz": -145, "VASP's_error_percent": {"HSE06": 3, "r²SCAN": -15, "PBEsol": 8}}, "VASP's_error_in_b_in_HSE06_percent": -1}}, "¹³C": {"I": "1/2", "γ/2π_MHz/T": 10.708, "natural_abundance_percent": 1.07, "tests_on_radicals": {"with s-like spin": {"all_electron_a_in_HSE06_MHz": 288, "VASP's_error_percent": {"HSE06": 1, "r²SCAN": 9, "PBEsol": 5}}, "with pure p spin": {"all_electron_a_in_HSE06_MHz": 83.2, "VASP's_error_percent": {"HSE06": 5, "r²SCAN": 40, "PBEsol": 19}}, "VASP's_error_in_b_in_HSE06_percent": 3}}}, "about_the_shells": "No symmetry was imposed on the runs. The approximate point group has those of the crystal's operations that keep the nearby atoms within 0.07 Å (0.2 Å in a flexible network, if its bonds match), and the main spins and their couplings within 15%, in HSE06 or on a mesh if one was run. Spins and tensors are averaged over it, since the supercell and its k-point often have less symmetry than the defect. Where they split like nuclei by more than that, the group found is too low. A shell is the nuclei of one element that lie about as far from the defect's middle and whose principal values match within about 5% of the largest, by symmetry or by chance. Its values are their mean, and its place, neighbours and axis are those of one of them. Only the defect's own atoms, those with the most spin and the most strongly coupled are given, and none that lies nearly as close to the defect's image in the next cell. The values are for one frozen structure, whose spin can be gathered on fewer atoms than ESR finds. A real centre that hops or tunnels between like distortions shows their average, and one on another of the host's sites may differ.", "approximate_point_group": "Cs", "shells": [{"nucleus": "³³S", "count": 1, "role": "the defect's own", "place_Å": "0.00 0.00 0.00", "from_the_nearest_atom_with_the_most_spin_Å": 2.31, "neighbours": "4 Si at 2.18 to 2.31 Å", "spin_on_each_atom": {"HSE06": 0.025, "DD-PBE0": 0.025, "r²SCAN": 0.024, "PBEsol": 0.024, "PBEsol on the mesh": 0.022}, "spin_in_its_sphere_in_HSE06": {"s": 0.009, "p": 0.007, "d": 0.002}, "isotropic_a_MHz": {"HSE06": 52.2, "DD-PBE0": 52.6, "r²SCAN": 48.3, "PBEsol": 53.1, "PBEsol on the mesh": 43.0}, "axial_b_MHz": {"HSE06": 1.44, "DD-PBE0": 1.42, "r²SCAN": 1.41, "PBEsol": 1.3, "PBEsol on the mesh": 1.24}, "principal_values_in_HSE06_MHz": [55.1, 51.1, 50.5], "axis_of_b_in_HSE06": "0.00 0.45 0.89", "quadrupole_coupling_eQVzz/h_MHz": {"HSE06": 5.24, "DD-PBE0": 5.01, "r²SCAN": 5.03, "PBEsol": 4.39, "PBEsol on the mesh": 4.11}, "η_in_HSE06": 0.29}, {"nucleus": "²⁹Si", "count": 1, "role": "the one with the most spin in HSE06", "place_Å": "-0.01 2.18 0.77", "neighbours": "3 C at 1.84 Å and 1 S at 2.31 Å", "spin_on_each_atom": {"HSE06": 0.236, "DD-PBE0": 0.221, "r²SCAN": 0.24, "PBEsol": 0.179, "PBEsol on the mesh": 0.182}, "spin_in_its_sphere_in_HSE06": {"s": 0.008, "p": 0.088, "d": 0.016}, "isotropic_a_MHz": {"HSE06": -53.4, "DD-PBE0": -47.1, "r²SCAN": -64.5, "PBEsol": -38.5, "PBEsol on the mesh": -41.3}, "axial_b_MHz": {"HSE06": -30.4, "DD-PBE0": -28.7, "r²SCAN": -30.3, "PBEsol": -23.6, "PBEsol on the mesh": -24.0}, "principal_values_in_HSE06_MHz": [-114, -23.1, -22.9], "axis_of_b_in_HSE06": "0.00 0.94 0.35"}, {"nucleus": "¹³C", "count": 1, "place_Å": "0.00 1.73 2.55", "from_the_nearest_atom_with_the_most_spin_Å": 1.84, "neighbours": "4 Si at 1.84 to 1.89 Å", "spin_on_each_atom": {"HSE06": 0.027, "DD-PBE0": 0.027, "r²SCAN": 0.027, "PBEsol": 0.025, "PBEsol on the mesh": 0.025}, "spin_in_its_sphere_in_HSE06": {"s": 0.005}, "isotropic_a_MHz": {"HSE06": 36.1, "DD-PBE0": 35.0, "r²SCAN": 38.8, "PBEsol": 31.4, "PBEsol on the mesh": 27.2}, "core's_part_of_a_in_HSE06_MHz": 1.03, "axial_b_MHz": {"HSE06": 0.79, "DD-PBE0": 0.75, "r²SCAN": 0.87, "PBEsol": 0.74, "PBEsol on the mesh": 0.89}, "principal_values_in_HSE06_MHz": [37.7, 35.5, 35.1], "axis_of_b_in_HSE06": "0.00 0.90 -0.44"}, {"nucleus": "¹³C", "count": 3, "place_Å": "-0.01 3.51 5.02", "from_the_nearest_atom_with_the_most_spin_Å": 4.46, "neighbours": "4 Si at 1.88 to 1.90 Å", "spin_on_each_atom": {"HSE06": 0.012, "DD-PBE0": 0.011, "r²SCAN": 0.012, "PBEsol": 0.011, "PBEsol on the mesh": 0.011}, "spin_in_its_sphere_in_HSE06": {"s": 0.003, "p": 0.005}, "isotropic_a_MHz": {"HSE06": 23.7, "DD-PBE0": 23.5, "r²SCAN": 23.3, "PBEsol": 22.8, "PBEsol on the mesh": 18.8}, "core's_part_of_a_in_HSE06_MHz": -0.34, "axial_b_MHz": {"HSE06": 0.93, "DD-PBE0": 0.89, "r²SCAN": 0.94, "PBEsol": 0.77, "PBEsol on the mesh": 0.95}, "principal_values_in_HSE06_MHz": [25.6, 22.8, 22.8], "axis_of_b_in_HSE06": "0.00 0.04 1.00"}, {"nucleus": "¹³C", "count": 2, "place_Å": "3.07 1.73 2.49", "from_the_nearest_atom_with_the_most_spin_Å": 3.56, "neighbours": "4 Si at 1.88 to 1.89 Å", "spin_on_each_atom": {"HSE06": 0.004, "DD-PBE0": 0.004, "r²SCAN": 0.004, "PBEsol": 0.005, "PBEsol on the mesh": 0.006}, "spin_in_its_sphere_in_HSE06": {"s": 0.003}, "isotropic_a_MHz": {"HSE06": 23.6, "DD-PBE0": 24.6, "r²SCAN": 23.0, "PBEsol": 27.3, "PBEsol on the mesh": 31.8}, "core's_part_of_a_in_HSE06_MHz": 0.74, "axial_b_MHz": {"HSE06": 0.19, "DD-PBE0": 0.18, "r²SCAN": 0.18, "PBEsol": 0.14, "PBEsol on the mesh": 0.2}, "principal_values_in_HSE06_MHz": [24.0, 23.5, 23.4], "axis_of_b_in_HSE06": "0.87 -0.28 0.41"}, {"nucleus": "²⁹Si", "count": 2, "caution": "Some of these results are doubtful; see the notes after them.", "place_Å": "-3.10 1.73 0.60", "from_the_nearest_atom_with_the_most_spin_Å": 3.12, "neighbours": "4 C at 1.87 to 1.89 Å", "spin_on_each_atom": {"HSE06": 0.015, "DD-PBE0": 0.015, "r²SCAN": 0.015, "PBEsol": 0.016, "PBEsol on the mesh": 0.014}, "spin_in_its_sphere_in_HSE06": {"s": 0.003, "p": 0.004, "d": 0.002}, "isotropic_a_MHz": {"HSE06": -20.0, "DD-PBE0": -20.8, "r²SCAN": -20.7, "PBEsol": -22.9, "PBEsol on the mesh": -11.8}, "axial_b_MHz": {"HSE06": -1.37, "DD-PBE0": -1.39, "r²SCAN": -1.49, "PBEsol": -1.32, "PBEsol on the mesh": -1.24}, "principal_values_in_HSE06_MHz": [-22.7, -18.7, -18.5], "axis_of_b_in_HSE06": "-0.37 0.01 0.93", "notes_on_the_results": {"caution": ["Between the one k-point and the mesh, PBEsol differs by over a third in this shell's largest hyperfine coupling, so every method is rough there."]}}, {"nucleus": "²⁹Si", "count": 2, "caution": "Some of these results are doubtful; see the notes after them.", "place_Å": "-1.54 4.41 0.61", "from_the_nearest_atom_with_the_most_spin_Å": 2.71, "neighbours": "4 C at 1.88 to 1.89 Å", "spin_on_each_atom": {"HSE06": 0.054, "DD-PBE0": 0.052, "r²SCAN": 0.053, "PBEsol": 0.044, "PBEsol on the mesh": 0.043}, "spin_in_its_sphere_in_HSE06": {"s": 0.002, "p": 0.004, "d": 0.011}, "isotropic_a_MHz": {"HSE06": -19.1, "DD-PBE0": -19.3, "r²SCAN": -17.6, "PBEsol": -20.6, "PBEsol on the mesh": -12.6}, "axial_b_MHz": {"HSE06": -1.54, "DD-PBE0": -1.52, "r²SCAN": -1.38, "PBEsol": -1.42, "PBEsol on the mesh": -1.39}, "principal_values_in_HSE06_MHz": [-22.2, -17.7, -17.5], "axis_of_b_in_HSE06": "0.87 -0.30 0.39", "notes_on_the_results": {"caution": ["Between the one k-point and the mesh, PBEsol differs by over a third in this shell's largest hyperfine coupling, so every method is rough there."]}}, {"nucleus": "²⁹Si", "count": 1, "place_Å": "-0.01 3.53 3.12", "from_the_nearest_atom_with_the_most_spin_Å": 2.72, "neighbours": "4 C at 1.88 to 1.90 Å", "spin_on_each_atom": {"HSE06": 0.059, "DD-PBE0": 0.056, "r²SCAN": 0.058, "PBEsol": 0.049, "PBEsol on the mesh": 0.047}, "spin_in_its_sphere_in_HSE06": {"p": 0.004, "d": 0.013}, "isotropic_a_MHz": {"HSE06": 4.41, "DD-PBE0": 4.25, "r²SCAN": 5.47, "PBEsol": 1.73, "PBEsol on the mesh": 0.35}, "axial_b_MHz": {"HSE06": -2.13, "DD-PBE0": -2.11, "r²SCAN": -2.06, "PBEsol": -1.97, "PBEsol on the mesh": -1.74}, "principal_values_in_HSE06_MHz": [6.56, 6.52, 0.15], "axis_of_b_in_HSE06": "0.00 0.03 1.00"}], "agreement_between_methods": {"about": "Each is against HSE06. The overlap is 1 − Σ|s − s′|/Σ(|s| + |s′|) over all atoms, and is 1 where their spins are the same. The counts and the mean are over the shells above that have a principal value of 5 MHz or more in HSE06, and the mean is of the changes' sizes, in the principal value whose axis lies nearest to that of HSE06's largest.", "DD-PBE0": {"overlap_of_the_atoms'_spins": 0.97, "shells_with_the_same_sign_of_a": "8 of 8", "same_strongest_shell": true, "mean_change_in_the_largest_principal_value_percent": 3}, "r²SCAN": {"overlap_of_the_atoms'_spins": 0.99, "shells_with_the_same_sign_of_a": "8 of 8", "same_strongest_shell": true, "mean_change_in_the_largest_principal_value_percent": 7}, "PBEsol": {"overlap_of_the_atoms'_spins": 0.89, "shells_with_the_same_sign_of_a": "8 of 8", "same_strongest_shell": true, "mean_change_in_the_largest_principal_value_percent": 15}}, "host_crystal": {"space_group": "P6_3mc", "primitive_cell_Å": ["3.0779 0.0000 0.0000", "-1.5390 2.6655 0.0000", "0.0000 0.0000 10.0772"], "supercell_matrix": [[0, 4, 0], [2, -1, -1], [-5, -2, 0]], "nearest_image_Å": 12.3}, "run_times": ["a rough start in PBEsol or PBEsol+U, an HSE06 relaxation, and the couplings in HSE06 and then in the three other methods, and in PBEsol on a mesh, in VASP (160 atoms): 4,000 s on 16 vCPUs (AMD EPYC)."]}